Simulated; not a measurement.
{"formula": "YRh5SnP2", "space_group": "P4/mmm", "property": "orbital make-up of the electronic states", "method": {"name": "r²SCAN, with Löwdin's projections of the states", "program": "our DFT code", "known_error": "In our tests on 61 crystals, our DFT code and VASP agreed within 0.05 eV on a centre and 1 point on a share nine times in ten, but another choice of orbitals often changes a share by 10 to 60% of itself, and typically moves a centre by 0.1 eV, or by 0.3 for an early metal's d and 0.7 for a metal's p."}, "notes": ["Our DFT code projects the states on free atoms' orbitals, made orthogonal by Löwdin's method, and our own script averages over energy, so counts and shares are approximate.", "A shell's centre is the mean energy of the middle 80% of its filled states, over all its element's atoms, and its marks are the means around their 10% and 90% points. Its count includes its share of the bonds, so a formally empty shell has one too.", "Energies are from the Fermi level, and states are counted down to −12 eV, or −17 for Y 4d, Sn 5s, Sn 5p and P 3p. A shell may have gaps between its marks, so its centre is a mean and needn't be a level. Weight in a distant band can pull a mark far out, and the centre too.", "Densities of states are of both spins, and are converged to about 5%, except beside narrow peaks and in dips. Those at the Fermi level are averaged over about 0.1 eV, so beside a steep edge they take in its tail.", "The rest of the states lies in shells that aren't named, such as most elements' outer s, or in no orbital, as between the atoms. Most metals' empty p shells aren't projected on, so their neighbours' counts and shares take in part of that weight.", "The d shell of Y is wide enough to take in part of the neighbours' states, so its weight in the filled states and at the Fermi level can be too high.", "These states are calculated without spin–orbit coupling, which would split Sn 5p."], "structure": {"cell": {"a": 4.017, "c": 8.589}, "sites": [["Y", "1a", 0, 0, 0], ["Rh", "1d", 0.5, 0.5, 0.5], ["Rh", "4i", 0, 0.5, 0.2655], ["Sn", "1b", 0, 0, 0.5], ["P", "2h", 0.5, 0.5, 0.1378]], "relaxed_in": "r²SCAN", "starting_structure": "a calculated one from the Alexandria database"}, "values": {"filled_shells": {"Y 4d": {"electrons_per_atom": 2.0, "centre_eV": -3.73, "lower_mark_eV": null, "upper_mark_eV": -1.3}, "Rh 4d": {"electrons_per_atom": 8.3, "centre_eV": -2.86, "lower_mark_eV": -5.5, "upper_mark_eV": -0.9}, "Sn 5s": {"electrons_per_atom": 1.4, "centre_eV": -8.09, "lower_mark_eV": -9.4, "upper_mark_eV": -1.8}, "Sn 5p": {"electrons_per_atom": 2.5, "centre_eV": -4.09, "lower_mark_eV": -5.9, "upper_mark_eV": -1.5}, "P 3p": {"electrons_per_atom": 3.4, "centre_eV": -5.36, "lower_mark_eV": -7.6, "upper_mark_eV": -1.6}}, "states_at_the_fermi_level_per_eV_per_atom": 0.29, "mean_states_per_eV_per_atom_in_ranges_from_the_fermi_level": {"−1.5 to 0 eV": 0.83, "−0.3 to 0 eV": 0.35, "0 to 0.3 eV": 0.34, "0 to 1.5 eV": 0.43}, "shares_at_the_fermi_level_percent": {"Rh 4d": 78, "P 3p": 7, "Y 4d": 5, "Sn 5p": 4, "the rest": 6}, "states_at_the_fermi_level_per_eV_per_atom_of_its_element": {"Y 4d": 0.12, "Rh 4d": 0.4, "Sn 5s": 0.007, "Sn 5p": 0.1, "P 3p": 0.093}}, "ground_state": {"method": "r²SCAN", "program": "our DFT code", "energy_above_hull_meV_per_atom": 0, "magnetic_order": "none"}, "notes_on_the_results": {"notes": ["Part of Y 4d lies far down, among the s bands, which pull its lower mark down to −9.5 eV, so that isn't given as a value.", "Within 1.5 eV of the Fermi level the density of states, per eV and atom and averaged over about 0.1 eV, is highest (1.51) at −1.15 eV. Within 1.5 eV of the Fermi level it is lowest (0.28) at −0.05 eV."]}, "run_times": {"this_property": ["Our DFT code, r²SCAN single point with density of states (9 atoms, 324 k-points, 2,048-point k-mesh for the density of states): 17 s on 16 vCPUs (AMD EPYC)."]}}